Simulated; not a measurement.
{"formula": "Cs2PbNp3S8", "space_group": "R3m", "property": "refractive index and optical absorption", "method": {"name": "r²SCAN+rVV10 by independent particles, moved to HSE06's gap, without excitons, local fields, phonons or spin–orbit coupling", "program": "dft", "known_error": "We have no test on magnets, and in our tests on 54 other crystals with direct gaps over 1.2 eV, it missed the refractive index measured below the gap by 3% on average."}, "notes": ["Spin–orbit coupling, which is left out, splits a partly filled f shell, and may change the gap and this spectrum markedly.", "The onsets share the error of HSE06's gap. We have no test on such magnets, and in our tests on four magnetic dioxides of actinides HSE06 missed the measured gap by 0.3 eV on average.", "The remaining notes are on the crystal's structure and ground state.", "A partly filled 5f shell has several states in r²SCAN, and a calculation can end in one that is up to 0.1 eV per atom above the lowest, with another gap and another ranking of the magnetic orders.", "The ground state's moments on neptunium are the spins alone, without the orbital moments that spin–orbit coupling brings. The real moments on neptunium, and their order, may be quite different, or they may vanish.", "r²SCAN puts the filled 5f levels of neptunium too high and the empty ones too low, so the real gap may be much wider than r²SCAN's.", "With spin–orbit coupling a gap in r²SCAN+rVV10 is usually too narrow, so it needn't be nearer the real one than the gap without.", "r²SCAN+rVV10 can choose the wrong magnetic order, or give one to a crystal that really has none."], "caution": "Some of these results are doubtful; see the notes after them.", "structure": {"cell": {"a": 8.105, "c": 25.029}, "sites": [["Cs", "3a", 0, 0, 0], ["Cs", "3a", 0, 0, 0.3565], ["Pb", "3a", 0, 0, 0.6007], ["Np", "9b", 0.1686, 0.8314, 0.8299], ["S", "3a", 0, 0, 0.2217], ["S", "3a", 0, 0, 0.7743], ["S", "9b", 0.1536, 0.8464, 0.1087], ["S", "9b", 0.1749, 0.8251, 0.5572]], "relaxed_in": "r²SCAN+rVV10", "starting_structure": "a calculated one from the Alexandria database"}, "values": {"refractive_index_at_long_wavelengths": 2.21, "electronic_permittivity": 4.9, "refractive_index_at_589_nm": 2.39, "refractive_index_at_589_nm_by_polarisation": {"across c": 2.48, "along c": 2.2}, "birefringence_at_long_wavelengths": 0.207, "birefringence_at_589_nm": 0.303, "abbe_number": null, "onset_of_direct_absorption_at_1_per_μm_eV": 2.44, "onset_above_band_gap_eV": 0.14, "onset_of_direct_absorption_at_10_per_μm_eV": 2.77, "direct_absorption_at_589_nm_per_μm": 0, "efficiency_of_an_ideal_solar_cell_0.5_μm_thick_by_direct_absorption_percent": 13.5}, "ground_state": {"method": "r²SCAN+rVV10", "program": "dft", "energy_above_hull_meV_per_atom": 97, "magnetic_order": "antiferromagnetic"}, "notes_on_the_results": {"notes": ["Every transition is moved up by 1.26 eV, which makes the least direct gap 2.32 eV, as in HSE06. That is also its band gap, to within 0.02 eV.", "The transition across r²SCAN+rVV10's least direct gap is weak: its Kane energy 2|p|²/m is 0.01 eV, as a mean over polarisations (0.00 across c and 0.03 along c). The first transition at that point whose mean Kane energy is 1 eV or more lies 2.73 eV higher.", "The polarisations' onsets lie close together: their spread, from where one reaches 1 per μm to where all do, is 0.03 eV.", "Up to 9 eV, the mean ε₂, smoothed by 0.1 eV, has peaks of 1.8 at 2.8 eV and 5.9 at 5.7 eV.", "The mean index rises by 0.2410 from 656 to 486 nm, for an Abbe number of 5.8, which doesn't count, since the crystal absorbs at or near those wavelengths.", "Sunlight (AM1.5G) offers 8.9 mA/cm² above the band gap of 2.30 eV, of which a film 500 nm thick on a mirror, with no reflection at its front, absorbs 7.4. With only the radiative loss of a perfect absorber with that gap, a film's efficiency would be 13.5%. That is as uncertain as the absorption near the edge.", "The shift exceeds the gap that it corrects, so the strength of the absorption near the edge is uncertain. Where that absorption is strong, the index is uncertain too, even at long wavelengths. In a magnet one shift for all transitions is crude, and those within an ion's own shell, which colour many such crystals, are missing. With Pb and Np, spin–orbit coupling could lower the edge by anything from almost nothing to about 1.2 eV, and no value from this spectrum is corrected for that. If p, d or f levels of Pb and Np form a band edge, spin–orbit coupling mixes them, which can brighten a weak or forbidden transition, though not one that parity forbids. r²SCAN+rVV10 misplaces the f levels of Np, so the transitions from or to them are unreliable.", "The order of its spins splits polarisations that the given structure makes alike, so the spread of the onsets is unsure, and the birefringence may owe something to that order."]}, "run_times": {"this_property": ["HSE06 single point with band energies, 2 runs (28 atoms, 8 k-points, bands at 4 k-points, spin-polarised): 27 to 42 min each on 32 vCPUs (Intel Xeon).", "PBEsol+U single point, 2 runs (28 atoms, 4 k-points, spin-polarised): 75 s to 10 min each on 4 vCPUs (Intel Xeon).", "PBEsol+U search for the lowest filling of the orbitals (28 atoms, 4 k-points, spin-polarised, light settings): 18 min on 4 vCPUs (Intel Xeon).", "r²SCAN+rVV10 single point with independent-particle optics, with its SCF unconverged, 2 runs (28 atoms, 48 k-points, 234 empty bands, spin-polarised): 21 to 27 min each on 16 vCPUs (Intel Xeon).", "r²SCAN+rVV10 single point with independent-particle optics (28 atoms, 48 k-points, 234 empty bands, k·p interpolation between the k-points, spin-polarised): 79 min on 32 vCPUs (Intel Xeon).", "r²SCAN+rVV10 single point with independent-particle optics (28 atoms, 48 k-points, 1 k-point for the optics, 118 empty bands, spin-polarised): 14 min on 16 vCPUs (AMD EPYC).", "Together these used 98 vCPU-hours."]}}